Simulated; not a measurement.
{"material": "amorphous Hf₃₄Al₃₃Zr₃₃ oxide", "family": "amorphous high-κ oxides", "design": {"base": "Al", "second": "Zr", "second_percent": 33, "third": "Hf", "third_percent": 34, "fourth": null, "fourth_percent": 0, "nitrogen": 0}, "nominal_atomic_percent": {"Al": 11.64, "Hf": 11.99, "O": 64.73, "Zr": 11.64}, "method": "The learned potential PET-MAD-S 1.6 cooled 6 melts of about 102 atoms (starting temperature 4200 to 4500 K) at 93 to 99 K/ps, with its pressure corrected to DFT's, to 45% of their starting temperature, and then to 300 K in a few ps. r²SCAN+rVV10 then relaxed each glass's atoms and volume at 0 K. Springs kept the hot anions from pairing. So fast a quench leaves more disorder than a real glass has, and the composition may really crystallise or unmix. VASP then calculated the cells in r²SCAN+rVV10 at one k-point, without spin. A cell counts as relaxed if no force is over 0.15 eV/Å. A learned potential proposes how the ions follow a strain or a field, and directions in which it slides are pinned. That can leave one cell's modulus a fifth too high. The moduli are Voigt's averages, an upper bound. Neighbours are counted within 1.32 times the cation's usual distance to its three nearest anions, and their means are over the cations. The mean bond length averages each kind of bond's median. The formation energy is from the elements' crystals and molecules, whose runs had their own cutoff and k-meshes, with no correction. The electrons' responses are plain r²SCAN's. The spectrum is of independent electrons on a finer mesh, with the empty bands raised by HSE06's shift. Tauc's line is fitted where α is 30,000 to 200,000 per cm, and no gap is given where it ends well below the cells' lowest transitions. The index is at 633 nm, from ε∞ in a finite field, with that spectrum's dispersion.", "check_against_measurements": {"summary": "Against measurements on dense films and bulk glasses of oxides and oxynitrides, this method's mean error, and its root-mean-square error in a change, were: density 1% low and 5% (45 cases); Young's modulus 18% low and 21% (29 cases); index 1% high and 3% (34 cases); dielectric constant κ 3% low and 37% (76 cases); Tauc gap 13% low and 23% (31 cases, and 1 with no value). Over amorphous materials of all sorts, they were 1% high and 2% for 50 bond lengths, and 1% high and 13% for 53 coordination numbers. No formation energy or thermal conductivity was compared.", "properties": {"density": {"bar": "met", "least_change_taken_as_resolved": "12%"}, "Young's modulus": {"bar": "missed, with an error in a change of 21% (23% among films), against a bar of 11% and 64% for predicting no change", "least_change_taken_as_resolved": "26%"}, "refractive index": {"bar": "missed, with an error in a change of 4.1% among films, against a bar of 3.5% and 19% for predicting no change", "least_change_taken_as_resolved": "7%"}, "dielectric constant κ": {"bar": "missed, with an error in a change of 37% (45% among films), against a bar of 15% and 90% for predicting no change", "least_change_taken_as_resolved": "57%"}, "Tauc gap": {"bar": "missed, with an error in a change of 23%, against a bar of 9% and 39% for predicting no change", "least_change_taken_as_resolved": "26%"}, "mean bond length": {"bar": "missed, with an error in a change of 2.7% among films, against a bar of 2% and 22% for predicting no change", "least_change_taken_as_resolved": "4%"}, "mean coordination number": {"bar": "missed, with an error in a change of 13% (15% among films), against a bar of 10% and 69% for predicting no change", "least_change_taken_as_resolved": "17%"}}}, "known_limit": "In the comparison with measurements, five of nine films with much La or Zr had a calculated κ of 1.6 to 1.8 times the measured one, though two of LaLuO₃ had a third too little. So a rise in κ that comes from adding either may not be real.", "density_g_per_cm3": {"mean": 6.356, "standard_error": 0.047, "cells": 6}, "youngs_modulus_gpa": {"mean": 153.861, "standard_error": 3.2, "cells": 6}, "refractive_index": {"mean": 2.015, "standard_error": 0.006, "cells": 4}, "static_dielectric_constant": {"mean": 16.578, "standard_error": 0.149, "cells": 4}, "tauc_gap_ev": {"mean": 5.483, "standard_error": 0.042, "cells": 4}, "mean_coordination": {"mean": 5.889, "standard_error": 0.045, "cells": 6}, "mean_bond_length_angstrom": {"mean": 2.038, "standard_error": 0.003, "cells": 6}, "formation_energy_ev_per_atom": {"mean": -3.545, "standard_error": 0.004, "cells": 6}, "reuss_lower_bound_on_youngs_modulus_gpa": 145.531, "neighbours": {"Al": {"O": {"number": 4.653, "median_distance_angstrom": 1.812}}, "Hf": {"O": {"number": 6.575, "median_distance_angstrom": 2.111}}, "O": {"Al": {"number": 0.846, "median_distance_angstrom": 1.812}, "Hf": {"number": 1.212, "median_distance_angstrom": 2.111}, "Zr": {"number": 1.154, "median_distance_angstrom": 2.127}}, "Zr": {"O": {"number": 6.437, "median_distance_angstrom": 2.127}}}, "spectrum": {"note": "Near and below the gap it includes the defect states that so fast a quench leaves.", "photon_energy_ev": [4.5, 5.0, 5.5, 6.0, 6.5, 7.0, 7.5, 8.0, 8.5], "epsilon_2": [0.0, 0.0, 0.064, 0.397, 1.406, 2.674, 3.704, 4.405, 4.661]}, "notes_on_the_results": {"remarks": ["HSE06's highest filled and lowest empty levels at Γ, which may be a defect's, lie 5.24, 5.39, 5.21, 5.40 eV apart in the cells. It puts the six levels on each side of the gap 1.15 eV further apart, on average, than r²SCAN does.", "Tauc's line is fitted to the cells' mean r²SCAN spectrum of independent electrons, raised by that much, where α is 30,000 to 200,000 cm⁻¹. α first reaches 10,000 cm⁻¹ at 5.60 eV and 100,000 cm⁻¹ at 6.30 eV.", "The cells' own indices are 2.011, 2.018, 2.028, 2.001, and those cells' mean density is 6.374 g/cm³."]}, "run_times": ["melt and quench on the learned potential PET-MAD-S 1.6 (with VASP's single points, to correct its pressure), 6 runs (102 atoms): 4,787 to 9,029 s each on 4 vCPUs (AMD EPYC, Intel Xeon).", "r²SCAN+rVV10 relaxation in VASP, 6 runs (102 atoms): 215 to 528 s each on 16 vCPUs (AMD EPYC, Intel Xeon).", "r²SCAN response to a field in VASP, 4 runs (102 atoms): 1,371 to 1,970 s each on 16 vCPUs (AMD EPYC, Intel Xeon).", "r²SCAN+rVV10 force constants in VASP, 4 runs (102 atoms): 495 to 861 s each on 16 vCPUs (AMD EPYC, Intel Xeon).", "r²SCAN+rVV10 elastic constants in VASP, 6 runs (102 atoms): 801 to 1,817 s each on 16 vCPUs (AMD EPYC, Intel Xeon).", "HSE06 levels in VASP, 4 runs (102 atoms): 191 to 322 s each on 16 vCPUs (AMD EPYC, Intel Xeon).", "r²SCAN optical spectrum in VASP, 4 runs (102 atoms): 459 to 822 s each on 16 vCPUs (AMD EPYC, Intel Xeon)."]}